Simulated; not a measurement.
{"formula": "BaPO3F", "space_group": "P2_1/c", "property": "infrared spectrum", "method": {"name": "r²SCAN, from the harmonic vibrations at Γ and the Born charges", "program": "dft", "known_error": "In our tests of r²SCAN on 200 measured infrared and Raman lines of 41 crystals, half of the frequencies were within 1.6% and nine in ten within 7%, soft ones worst, but no intensity was compared with a measurement."}, "notes": ["By symmetry, the optical modes are 36Ag + 36Bg, seen in Raman spectra alone; and 35Au + 34Bu, seen in infrared spectra alone.", "Only a few kinds of bond are examined in naming a mode's motion, so it may also stretch others.", "The lines are at their harmonic, transverse frequencies. Stability away from Γ wasn't calculated. Intensities are areas, averaged over directions and for a mole of the formula as it's written. A relative one has the largest as 100, and is null where symmetry forbids the line. Brackets give the direction of the field that is absorbed. Only the main shares of the kinetic energy are given.", "The remaining notes are on the crystal's structure and ground state.", "The gap in r²SCAN is typically 20 to 30% too narrow, by our tests."], "values": {"infrared_active_lines": 69, "strongest_line_cm-1": 1126, "its_intensity_km_per_mol": 731, "total_intensity_km_per_mol": 2862, "highest_polar_longitudinal_frequency_cm-1": 1220, "lines": [{"frequency_cm-1": 43, "symmetry": "Bg", "relative_intensity": null, "raman_active": true, "kinetic_energy": "Ba 47%, O 30%, F 17%"}, {"frequency_cm-1": 51, "symmetry": "Ag", "relative_intensity": null, "raman_active": true, "kinetic_energy": "Ba 71%, O 18%"}, {"frequency_cm-1": 55, "symmetry": "Bu (⊥ b)", "relative_intensity": 1, "raman_active": false, "kinetic_energy": "O 40%, F 38%"}, {"frequency_cm-1": 58, "symmetry": "Au (∥ b)", "relative_intensity": 0, "raman_active": false, "kinetic_energy": "Ba 63%, O 24%"}, {"frequency_cm-1": 58, "symmetry": "Ag", "relative_intensity": null, "raman_active": true, "kinetic_energy": "Ba 41%, F 31%, O 21%"}, {"frequency_cm-1": 63, "symmetry": "Bg", "relative_intensity": null, "raman_active": true, "kinetic_energy": "Ba 46%, O 24%, F 21%"}, {"frequency_cm-1": 63, "symmetry": "Au (∥ b)", "relative_intensity": 0, "raman_active": false, "kinetic_energy": "Ba 82%"}, {"frequency_cm-1": 66, "symmetry": "Ag", "relative_intensity": null, "raman_active": true, "kinetic_energy": "Ba 60%, F 21%"}, {"frequency_cm-1": 69, "symmetry": "Ag", "relative_intensity": null, "raman_active": true, "kinetic_energy": "Ba 68%, O 17%"}, {"frequency_cm-1": 69, "symmetry": "Bu (⊥ b)", "relative_intensity": 3, "raman_active": false, "kinetic_energy": "O 35%, Ba 33%, F 29%"}, {"frequency_cm-1": 72, "symmetry": "Ag", "relative_intensity": null, "raman_active": true, "kinetic_energy": "Ba 78%"}, {"frequency_cm-1": 72, "symmetry": "Au (∥ b)", "relative_intensity": 0, "raman_active": false, "kinetic_energy": "F 36%, Ba 28%, O 27%"}, {"frequency_cm-1": 78, "symmetry": "Au (∥ b)", "relative_intensity": 0, "raman_active": false, "kinetic_energy": "Ba 64%, O 19%, F 15%"}, {"frequency_cm-1": 78, "symmetry": "Bg", "relative_intensity": null, "raman_active": true, "kinetic_energy": "Ba 74%"}, {"frequency_cm-1": 79, "symmetry": "Au (∥ b)", "relative_intensity": 0, "raman_active": false, "kinetic_energy": "Ba 68%"}, {"frequency_cm-1": 80, "symmetry": "Bu (⊥ b)", "relative_intensity": 0, "raman_active": false, "kinetic_energy": "Ba 69%"}, {"frequency_cm-1": 84, "symmetry": "Ag", "relative_intensity": null, "raman_active": true, "kinetic_energy": "Ba 75%"}, {"frequency_cm-1": 85, "symmetry": "Bg", "relative_intensity": null, "raman_active": true, "kinetic_energy": "Ba 80%"}, {"frequency_cm-1": 87, "symmetry": "Bg", "relative_intensity": null, "raman_active": true, "kinetic_energy": "F 37%, Ba 35%, O 19%"}, {"frequency_cm-1": 89, "symmetry": "Bu (⊥ b)", "relative_intensity": 1, "raman_active": false, "kinetic_energy": "Ba 50%, F 25%, O 16%"}, {"frequency_cm-1": 92, "symmetry": "Au (∥ b)", "relative_intensity": 0, "raman_active": false, "kinetic_energy": "Ba 62%, F 18%, O 16%"}, {"frequency_cm-1": 94, "symmetry": "Ag", "relative_intensity": null, "raman_active": true, "kinetic_energy": "Ba 49%, F 25%, O 18%"}, {"frequency_cm-1": 94, "symmetry": "Au (∥ b)", "relative_intensity": 2, "raman_active": false, "kinetic_energy": "F 43%, O 34%"}, {"frequency_cm-1": 97, "symmetry": "Bg", "relative_intensity": null, "raman_active": true, "kinetic_energy": "F 38%, Ba 33%, O 20%"}, {"frequency_cm-1": 100, "symmetry": "Au (∥ b)", "relative_intensity": 0, "raman_active": false, "kinetic_energy": "Ba 31%, F 30%, O 27%"}, {"frequency_cm-1": 102, "symmetry": "Ag", "relative_intensity": null, "raman_active": true, "kinetic_energy": "Ba 38%, F 33%, O 22%"}, {"frequency_cm-1": 103, "symmetry": "Bu (⊥ b)", "relative_intensity": 0, "raman_active": false, "kinetic_energy": "F 39%, Ba 30%, O 21%"}, {"frequency_cm-1": 104, "symmetry": "Ag", "relative_intensity": null, "raman_active": true, "kinetic_energy": "O 45%, Ba 30%, F 16%"}, {"frequency_cm-1": 108, "symmetry": "Bu (⊥ b)", "relative_intensity": 1, "raman_active": false, "kinetic_energy": "Ba 65%"}, {"frequency_cm-1": 110, "symmetry": "Bu (⊥ b)", "relative_intensity": 0, "raman_active": false, "kinetic_energy": "Ba 43%, F 29%, O 26%"}, {"frequency_cm-1": 111, "symmetry": "Ag", "relative_intensity": null, "raman_active": true, "kinetic_energy": "Ba 43%, F 29%, O 20%"}, {"frequency_cm-1": 111, "symmetry": "Bg", "relative_intensity": null, "raman_active": true, "kinetic_energy": "O 42%, Ba 27%, F 26%"}, {"frequency_cm-1": 111, "symmetry": "Au (∥ b)", "relative_intensity": 1, "raman_active": false, "kinetic_energy": "Ba 51%, F 30%"}, {"frequency_cm-1": 115, "symmetry": "Bu (⊥ b)", "relative_intensity": 5, "raman_active": false, "kinetic_energy": "Ba 53%, O 29%"}, {"frequency_cm-1": 115, "symmetry": "Bg", "relative_intensity": null, "raman_active": true, "kinetic_energy": "Ba 45%, O 29%, F 21%"}, {"frequency_cm-1": 122, "symmetry": "Au (∥ b)", "relative_intensity": 0, "raman_active": false, "kinetic_energy": "O 55%, F 23%, P 16%"}, {"frequency_cm-1": 124, "symmetry": "Bg", "relative_intensity": null, "raman_active": true, "kinetic_energy": "O 38%, F 29%, Ba 24%"}, {"frequency_cm-1": 130, "symmetry": "Ag", "relative_intensity": null, "raman_active": true, "kinetic_energy": "O 54%, F 38%", "motion": "turns PO₃F groups"}, {"frequency_cm-1": 131, "symmetry": "Bu (⊥ b)", "relative_intensity": 5, "raman_active": false, "kinetic_energy": "Ba 44%, O 30%"}, {"frequency_cm-1": 135, "symmetry": "Au (∥ b)", "relative_intensity": 0, "raman_active": false, "kinetic_energy": "O 60%, P 20%", "motion": "shifts PO₃F groups"}, {"frequency_cm-1": 135, "symmetry": "Bg", "relative_intensity": null, "raman_active": true, "kinetic_energy": "O 46%, F 32%", "motion": "turns PO₃F groups"}, {"frequency_cm-1": 138, "symmetry": "Ag", "relative_intensity": null, "raman_active": true, "kinetic_energy": "O 55%, P 25%, F 17%", "motion": "shifts PO₃F groups"}, {"frequency_cm-1": 140, "symmetry": "Bu (⊥ b)", "relative_intensity": 10, "raman_active": false, "kinetic_energy": "O 67%, Ba 22%"}, {"frequency_cm-1": 141, "symmetry": "Bg", "relative_intensity": null, "raman_active": true, "kinetic_energy": "Ba 35%, F 26%, O 26%"}, {"frequency_cm-1": 143, "symmetry": "Bu (⊥ b)", "relative_intensity": 4, "raman_active": false, "kinetic_energy": "O 54%, F 23%, Ba 18%", "motion": "turns PO₃F groups"}, {"frequency_cm-1": 144, "symmetry": "Ag", "relative_intensity": null, "raman_active": true, "kinetic_energy": "O 59%, P 23%", "motion": "shifts PO₃F groups"}, {"frequency_cm-1": 146, "symmetry": "Bg", "relative_intensity": null, "raman_active": true, "kinetic_energy": "Ba 60%, O 27%"}, {"frequency_cm-1": 148, "symmetry": "Au (∥ b)", "relative_intensity": 2, "raman_active": false, "kinetic_energy": "O 64%"}, {"frequency_cm-1": 150, "symmetry": "Bg", "relative_intensity": null, "raman_active": true, "kinetic_energy": "O 51%, Ba 26%, P 16%"}, {"frequency_cm-1": 151, "symmetry": "Bg", "relative_intensity": null, "raman_active": true, "kinetic_energy": "O 45%, Ba 24%, P 21%", "motion": "shifts PO₃F groups"}, {"frequency_cm-1": 152, "symmetry": "Ag", "relative_intensity": null, "raman_active": true, "kinetic_energy": "O 57%, P 20%, F 18%", "motion": "shifts PO₃F groups"}, {"frequency_cm-1": 155, "symmetry": "Bu (⊥ b)", "relative_intensity": 0, "raman_active": false, "kinetic_energy": "O 50%, P 18%, F 16%"}, {"frequency_cm-1": 155, "symmetry": "Au (∥ b)", "relative_intensity": 0, "raman_active": false, "kinetic_energy": "O 63%, F 17%", "motion": "turns PO₃F groups"}, {"frequency_cm-1": 162, "symmetry": "Ag", "relative_intensity": null, "raman_active": true, "kinetic_energy": "O 83%", "motion": "turns PO₃F groups"}, {"frequency_cm-1": 163, "symmetry": "Au (∥ b)", "relative_intensity": 2, "raman_active": false, "kinetic_energy": "O 68%"}, {"frequency_cm-1": 164, "symmetry": "Bg", "relative_intensity": null, "raman_active": true, "kinetic_energy": "O 83%", "motion": "turns PO₃F groups"}, {"frequency_cm-1": 165, "symmetry": "Bu (⊥ b)", "relative_intensity": 2, "raman_active": false, "kinetic_energy": "O 57%, P 21%", "motion": "shifts PO₃F groups"}, {"frequency_cm-1": 165, "symmetry": "Au (∥ b)", "relative_intensity": 9, "raman_active": false, "kinetic_energy": "O 58%, Ba 21%"}, {"frequency_cm-1": 167, "symmetry": "Ag", "relative_intensity": null, "raman_active": true, "kinetic_energy": "O 59%, P 18%, Ba 17%"}, {"frequency_cm-1": 168, "symmetry": "Bg", "relative_intensity": null, "raman_active": true, "kinetic_energy": "O 60%, P 20%", "motion": "shifts PO₃F groups"}, {"frequency_cm-1": 174, "symmetry": "Bg", "relative_intensity": null, "raman_active": true, "kinetic_energy": "O 71%", "motion": "turns PO₃F groups"}, {"frequency_cm-1": 178, "symmetry": "Bu (⊥ b)", "relative_intensity": 2, "raman_active": false, "kinetic_energy": "O 67%, P 15%"}, {"frequency_cm-1": 185, "symmetry": "Au (∥ b)", "relative_intensity": 2, "raman_active": false, "kinetic_energy": "O 69%, P 17%"}, {"frequency_cm-1": 185, "symmetry": "Bu (⊥ b)", "relative_intensity": 3, "raman_active": false, "kinetic_energy": "O 79%", "motion": "turns PO₃F groups"}, {"frequency_cm-1": 189, "symmetry": "Ag", "relative_intensity": null, "raman_active": true, "kinetic_energy": "O 73%, P 17%", "motion": "turns PO₃F groups"}, {"frequency_cm-1": 189, "symmetry": "Ag", "relative_intensity": null, "raman_active": true, "kinetic_energy": "O 69%, P 24%", "motion": "shifts PO₃F groups"}, {"frequency_cm-1": 190, "symmetry": "Bg", "relative_intensity": null, "raman_active": true, "kinetic_energy": "O 71%, P 23%"}, {"frequency_cm-1": 191, "symmetry": "Au (∥ b)", "relative_intensity": 1, "raman_active": false, "kinetic_energy": "O 72%, P 21%"}, {"frequency_cm-1": 205, "symmetry": "Bu (⊥ b)", "relative_intensity": 2, "raman_active": false, "kinetic_energy": "O 65%, P 24%"}, {"frequency_cm-1": 358, "symmetry": "Ag", "relative_intensity": null, "raman_active": true, "kinetic_energy": "O 67%, F 31%", "motion": "bends PO₃F groups"}, {"frequency_cm-1": 360, "symmetry": "Au (∥ b)", "relative_intensity": 0, "raman_active": false, "kinetic_energy": "O 67%, F 31%", "motion": "bends PO₃F groups"}, {"frequency_cm-1": 361, "symmetry": "Bg", "relative_intensity": null, "raman_active": true, "kinetic_energy": "O 68%, F 30%", "motion": "bends PO₃F groups"}, {"frequency_cm-1": 361, "symmetry": "Bu (⊥ b)", "relative_intensity": 0, "raman_active": false, "kinetic_energy": "O 67%, F 31%", "motion": "bends PO₃F groups"}, {"frequency_cm-1": 367, "symmetry": "Ag", "relative_intensity": null, "raman_active": true, "kinetic_energy": "O 72%, F 27%", "motion": "bends PO₃F groups"}, {"frequency_cm-1": 370, "symmetry": "Bg", "relative_intensity": null, "raman_active": true, "kinetic_energy": "O 70%, F 28%", "motion": "bends PO₃F groups"}, {"frequency_cm-1": 372, "symmetry": "Bu (⊥ b)", "relative_intensity": 0, "raman_active": false, "kinetic_energy": "O 72%, F 27%", "motion": "bends PO₃F groups"}, {"frequency_cm-1": 377, "symmetry": "Ag", "relative_intensity": null, "raman_active": true, "kinetic_energy": "O 74%, F 25%", "motion": "bends PO₃F groups"}, {"frequency_cm-1": 377, "symmetry": "Au (∥ b)", "relative_intensity": 0, "raman_active": false, "kinetic_energy": "O 74%, F 25%", "motion": "bends PO₃F groups"}, {"frequency_cm-1": 379, "symmetry": "Bg", "relative_intensity": null, "raman_active": true, "kinetic_energy": "O 77%, F 23%", "motion": "bends PO₃F groups"}, {"frequency_cm-1": 382, "symmetry": "Ag", "relative_intensity": null, "raman_active": true, "kinetic_energy": "O 76%, F 23%", "motion": "bends PO₃F groups"}, {"frequency_cm-1": 382, "symmetry": "Bu (⊥ b)", "relative_intensity": 0, "raman_active": false, "kinetic_energy": "O 73%, F 26%", "motion": "bends PO₃F groups"}, {"frequency_cm-1": 389, "symmetry": "Au (∥ b)", "relative_intensity": 0, "raman_active": false, "kinetic_energy": "O 71%, F 28%", "motion": "bends PO₃F groups"}, {"frequency_cm-1": 390, "symmetry": "Au (∥ b)", "relative_intensity": 0, "raman_active": false, "kinetic_energy": "O 72%, F 27%", "motion": "bends PO₃F groups"}, {"frequency_cm-1": 401, "symmetry": "Bu (⊥ b)", "relative_intensity": 0, "raman_active": false, "kinetic_energy": "O 75%, F 23%", "motion": "bends PO₃F groups"}, {"frequency_cm-1": 403, "symmetry": "Bg", "relative_intensity": null, "raman_active": true, "kinetic_energy": "O 76%, F 23%", "motion": "bends PO₃F groups"}, {"frequency_cm-1": 510, "symmetry": "Au (∥ b)", "relative_intensity": 0, "raman_active": false, "kinetic_energy": "O 64%, P 24%", "motion": "bends PO₃F groups"}, {"frequency_cm-1": 512, "symmetry": "Bu (⊥ b)", "relative_intensity": 8, "raman_active": false, "kinetic_energy": "O 62%, P 23%", "motion": "bends PO₃F groups"}, {"frequency_cm-1": 515, "symmetry": "Ag", "relative_intensity": null, "raman_active": true, "kinetic_energy": "O 63%, P 21%, F 16%", "motion": "bends PO₃F groups"}, {"frequency_cm-1": 515, "symmetry": "Au (∥ b)", "relative_intensity": 0, "raman_active": false, "kinetic_energy": "O 63%, P 21%, F 15%", "motion": "bends PO₃F groups"}, {"frequency_cm-1": 516, "symmetry": "Bu (⊥ b)", "relative_intensity": 13, "raman_active": false, "kinetic_energy": "O 63%, P 21%, F 15%", "motion": "bends PO₃F groups"}, {"frequency_cm-1": 519, "symmetry": "Bg", "relative_intensity": null, "raman_active": true, "kinetic_energy": "O 65%, P 23%", "motion": "bends PO₃F groups"}, {"frequency_cm-1": 523, "symmetry": "Au (∥ b)", "relative_intensity": 0, "raman_active": false, "kinetic_energy": "O 63%, P 21%, F 16%", "motion": "bends PO₃F groups"}, {"frequency_cm-1": 525, "symmetry": "Bu (⊥ b)", "relative_intensity": 4, "raman_active": false, "kinetic_energy": "O 69%, P 23%", "motion": "bends PO₃F groups"}, {"frequency_cm-1": 526, "symmetry": "Bg", "relative_intensity": null, "raman_active": true, "kinetic_energy": "O 61%, F 21%, P 17%", "motion": "bends PO₃F groups"}, {"frequency_cm-1": 526, "symmetry": "Ag", "relative_intensity": null, "raman_active": true, "kinetic_energy": "O 63%, F 19%, P 18%", "motion": "bends PO₃F groups"}, {"frequency_cm-1": 529, "symmetry": "Ag", "relative_intensity": null, "raman_active": true, "kinetic_energy": "O 68%, P 23%", "motion": "bends PO₃F groups"}, {"frequency_cm-1": 530, "symmetry": "Bu (⊥ b)", "relative_intensity": 1, "raman_active": false, "kinetic_energy": "O 67%, P 20%", "motion": "bends PO₃F groups"}, {"frequency_cm-1": 533, "symmetry": "Bg", "relative_intensity": null, "raman_active": true, "kinetic_energy": "O 67%, P 21%", "motion": "bends PO₃F groups"}, {"frequency_cm-1": 535, "symmetry": "Au (∥ b)", "relative_intensity": 16, "raman_active": false, "kinetic_energy": "O 63%, P 22%, F 16%", "motion": "bends PO₃F groups"}, {"frequency_cm-1": 536, "symmetry": "Ag", "relative_intensity": null, "raman_active": true, "kinetic_energy": "O 59%, F 23%, P 18%", "motion": "bends PO₃F groups"}, {"frequency_cm-1": 537, "symmetry": "Bg", "relative_intensity": null, "raman_active": true, "kinetic_energy": "O 65%, P 18%, F 17%", "motion": "bends PO₃F groups"}, {"frequency_cm-1": 538, "symmetry": "Bu (⊥ b)", "relative_intensity": 0, "raman_active": false, "kinetic_energy": "O 62%, P 20%, F 18%", "motion": "bends PO₃F groups"}, {"frequency_cm-1": 540, "symmetry": "Bg", "relative_intensity": null, "raman_active": true, "kinetic_energy": "O 70%, P 23%", "motion": "bends PO₃F groups"}, {"frequency_cm-1": 541, "symmetry": "Ag", "relative_intensity": null, "raman_active": true, "kinetic_energy": "O 71%, P 19%", "motion": "bends PO₃F groups"}, {"frequency_cm-1": 541, "symmetry": "Au (∥ b)", "relative_intensity": 0, "raman_active": false, "kinetic_energy": "O 70%, P 18%", "motion": "bends PO₃F groups"}, {"frequency_cm-1": 547, "symmetry": "Ag", "relative_intensity": null, "raman_active": true, "kinetic_energy": "O 67%, P 18%, F 15%", "motion": "bends PO₃F groups"}, {"frequency_cm-1": 548, "symmetry": "Au (∥ b)", "relative_intensity": 0, "raman_active": false, "kinetic_energy": "O 66%, F 18%, P 16%", "motion": "bends PO₃F groups"}, {"frequency_cm-1": 553, "symmetry": "Bu (⊥ b)", "relative_intensity": 0, "raman_active": false, "kinetic_energy": "O 66%, F 21%", "motion": "bends PO₃F groups"}, {"frequency_cm-1": 556, "symmetry": "Bg", "relative_intensity": null, "raman_active": true, "kinetic_energy": "O 65%, F 20%, P 15%", "motion": "bends PO₃F groups"}, {"frequency_cm-1": 726, "symmetry": "Ag", "relative_intensity": null, "raman_active": true, "kinetic_energy": "F 49%, P 44%", "motion": "stretches P–F"}, {"frequency_cm-1": 727, "symmetry": "Bu (⊥ b)", "relative_intensity": 26, "raman_active": false, "kinetic_energy": "F 51%, P 43%", "motion": "stretches P–F"}, {"frequency_cm-1": 731, "symmetry": "Bg", "relative_intensity": null, "raman_active": true, "kinetic_energy": "F 48%, P 44%", "motion": "stretches P–F"}, {"frequency_cm-1": 738, "symmetry": "Au (∥ b)", "relative_intensity": 7, "raman_active": false, "kinetic_energy": "F 48%, P 44%", "motion": "stretches P–F"}, {"frequency_cm-1": 742, "symmetry": "Bg", "relative_intensity": null, "raman_active": true, "kinetic_energy": "F 51%, P 41%", "motion": "stretches P–F"}, {"frequency_cm-1": 744, "symmetry": "Ag", "relative_intensity": null, "raman_active": true, "kinetic_energy": "F 49%, P 42%", "motion": "stretches P–F"}, {"frequency_cm-1": 747, "symmetry": "Au (∥ b)", "relative_intensity": 28, "raman_active": false, "kinetic_energy": "F 51%, P 41%", "motion": "stretches P–F"}, {"frequency_cm-1": 759, "symmetry": "Bu (⊥ b)", "relative_intensity": 0, "raman_active": false, "kinetic_energy": "F 47%, P 42%", "motion": "stretches P–F"}, {"frequency_cm-1": 1001, "symmetry": "Ag", "relative_intensity": null, "raman_active": true, "kinetic_energy": "O 91%", "motion": "stretches P–O symmetrically"}, {"frequency_cm-1": 1002, "symmetry": "Bu (⊥ b)", "relative_intensity": 9, "raman_active": false, "kinetic_energy": "O 90%", "motion": "stretches P–O symmetrically"}, {"frequency_cm-1": 1003, "symmetry": "Bg", "relative_intensity": null, "raman_active": true, "kinetic_energy": "O 91%", "motion": "stretches P–O symmetrically"}, {"frequency_cm-1": 1003, "symmetry": "Au (∥ b)", "relative_intensity": 5, "raman_active": false, "kinetic_energy": "O 91%", "motion": "stretches P–O symmetrically"}, {"frequency_cm-1": 1004, "symmetry": "Au (∥ b)", "relative_intensity": 2, "raman_active": false, "kinetic_energy": "O 89%", "motion": "stretches P–O symmetrically"}, {"frequency_cm-1": 1006, "symmetry": "Bu (⊥ b)", "relative_intensity": 0, "raman_active": false, "kinetic_energy": "O 89%", "motion": "stretches P–O symmetrically"}, {"frequency_cm-1": 1008, "symmetry": "Bg", "relative_intensity": null, "raman_active": true, "kinetic_energy": "O 90%", "motion": "stretches P–O symmetrically"}, {"frequency_cm-1": 1009, "symmetry": "Ag", "relative_intensity": null, "raman_active": true, "kinetic_energy": "O 90%", "motion": "stretches P–O symmetrically"}, {"frequency_cm-1": 1125, "symmetry": "Au (∥ b)", "relative_intensity": 2, "raman_active": false, "kinetic_energy": "O 56%, P 44%", "motion": "stretches P–O antisymmetrically"}, {"frequency_cm-1": 1126, "symmetry": "Bu (⊥ b)", "relative_intensity": 100, "raman_active": false, "kinetic_energy": "O 55%, P 45%", "motion": "stretches P–O antisymmetrically"}, {"frequency_cm-1": 1136, "symmetry": "Bg", "relative_intensity": null, "raman_active": true, "kinetic_energy": "O 55%, P 45%", "motion": "stretches P–O antisymmetrically"}, {"frequency_cm-1": 1139, "symmetry": "Ag", "relative_intensity": null, "raman_active": true, "kinetic_energy": "O 55%, P 45%", "motion": "stretches P–O antisymmetrically"}, {"frequency_cm-1": 1141, "symmetry": "Bu (⊥ b)", "relative_intensity": 20, "raman_active": false, "kinetic_energy": "O 56%, P 44%", "motion": "stretches P–O antisymmetrically"}, {"frequency_cm-1": 1141, "symmetry": "Ag", "relative_intensity": null, "raman_active": true, "kinetic_energy": "O 55%, P 45%", "motion": "stretches P–O antisymmetrically"}, {"frequency_cm-1": 1148, "symmetry": "Bg", "relative_intensity": null, "raman_active": true, "kinetic_energy": "O 56%, P 44%", "motion": "stretches P–O antisymmetrically"}, {"frequency_cm-1": 1151, "symmetry": "Au (∥ b)", "relative_intensity": 22, "raman_active": false, "kinetic_energy": "O 56%, P 44%", "motion": "stretches P–O antisymmetrically"}, {"frequency_cm-1": 1164, "symmetry": "Bg", "relative_intensity": null, "raman_active": true, "kinetic_energy": "O 55%, P 45%", "motion": "stretches P–O antisymmetrically"}, {"frequency_cm-1": 1165, "symmetry": "Bu (⊥ b)", "relative_intensity": 40, "raman_active": false, "kinetic_energy": "O 56%, P 44%", "motion": "stretches P–O antisymmetrically"}, {"frequency_cm-1": 1172, "symmetry": "Au (∥ b)", "relative_intensity": 1, "raman_active": false, "kinetic_energy": "O 56%, P 44%", "motion": "stretches P–O antisymmetrically"}, {"frequency_cm-1": 1172, "symmetry": "Ag", "relative_intensity": null, "raman_active": true, "kinetic_energy": "O 55%, P 45%", "motion": "stretches P–O antisymmetrically"}, {"frequency_cm-1": 1183, "symmetry": "Bg", "relative_intensity": null, "raman_active": true, "kinetic_energy": "O 55%, P 44%", "motion": "stretches P–O antisymmetrically"}, {"frequency_cm-1": 1189, "symmetry": "Bu (⊥ b)", "relative_intensity": 2, "raman_active": false, "kinetic_energy": "O 55%, P 45%", "motion": "stretches P–O antisymmetrically"}, {"frequency_cm-1": 1201, "symmetry": "Au (∥ b)", "relative_intensity": 19, "raman_active": false, "kinetic_energy": "O 55%, P 45%", "motion": "stretches P–O antisymmetrically"}, {"frequency_cm-1": 1202, "symmetry": "Ag", "relative_intensity": null, "raman_active": true, "kinetic_energy": "O 55%, P 45%", "motion": "stretches P–O antisymmetrically"}]}, "structure": {"cell": {"a": 9.307, "b": 8.716, "c": 9.178, "beta": 104.63}, "sites": [["Ba", "4e", 0.0263, 0.1768, 0.1905], ["Ba", "4e", 0.4307, 0.6778, 0.7897], ["P", "4e", 0.2221, 0.5715, 0.0321], ["P", "4e", 0.2774, 0.0578, 0.9805], ["O", "4e", 0.114, 0.0932, 0.9164], ["O", "4e", 0.1446, 0.6873, 0.1074], ["O", "4e", 0.164, 0.5666, 0.8624], ["O", "4e", 0.3237, 0.5993, 0.4424], ["O", "4e", 0.3338, 0.1023, 0.1442], ["O", "4e", 0.3895, 0.5723, 0.0853], ["F", "4e", 0.1763, 0.0934, 0.5859], ["F", "4e", 0.3582, 0.1786, 0.8933]], "relaxed_in": "r²SCAN", "starting_structure": "a calculated one from the Materials Project"}, "ground_state": {"method": "r²SCAN", "program": "dft", "energy_above_hull_meV_per_atom": 0, "magnetic_order": "none"}, "notes_on_the_results": {"notes": ["The Born charges, as means over directions and each element's atoms, are 2.70 for Ba, 3.18 for P, −1.60 for O and −1.07 for F. A line's dipole needn't follow from the mean Born charges, since their principal values run from −2.32 to −1.09 for O and from −1.99 to −0.62 for F."]}, "run_times": {"this_property": ["r²SCAN DFPT Γ-point phonons, permittivity and Born charges with their ground state (48 atoms, 18 k-points, further k-points of its own for the field's response): 3.4 min on 16 vCPUs (AMD EPYC)."]}}